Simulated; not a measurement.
{"formula": "Na5ErMo4O16", "space_group": "I4_1/a", "property": "relaxed structure and formation energy", "method": {"name": "r²SCAN", "program": "our DFT code", "known_error": "On compounds of trivalent lanthanides with 4f in the core in our tests, it missed measured volumes by 1.5% and five formation enthalpies by 0.1 eV per atom on average. Its competing phases and elements may have used any of our builds. Put on one zero, their energies agreed within 0.13 meV per atom in nine of ten, but about one magnetic run in fifty ended in another state."}, "notes": ["A learned potential took the relaxation's first steps, and DFT finished it. No distortion of lower symmetry was looked for, except any that an order of spins or orbitals brings, so the crystal may be unstable against one.", "The hull is built from a list of measured and predicted phases of these elements, in the same method. Most of those were relaxed by a learned potential and then loosely by DFT, which in a few left the potential's cell as it was.", "A label such as Na1 counts that element's sites, in the structure's order.", "The formation energy is relative to bcc Na, hcp Er (taken without spin, though weak 5d moments would lower that metal by about 20 meV per atom in r²SCAN with 4f frozen), bcc Mo and O₂ molecules.", "Our list of phases has no other structure of this formula, so none was compared.", "Er is calculated as trivalent, with its 4f electrons held in the core, so their moment and levels are left out. Its PAW file is pslibrary's, regenerated with an added f projector that was set by agreement with VASP.", "Holding 4f in the core leaves false steps in formation energy from one lanthanide to the next. In our tests against measurement, and relative to La₂O₃, the sesquioxides in plain r²SCAN are bound too weakly by 0.4 eV for each Pr, 0.25 for Nd and 0.1 for Sm, and too strongly by up to 0.1 for Tb to Er and 0.2 for Tm. Gd's and Lu's, with 4f in the valence, are 0.15 and 0.2 too weak on that scale. The steps are smaller in alloys. The energy above the hull mostly cancels these steps. A frozen 4f shell overstates the lanthanides' contraction. In our r²SCAN tests against measured cells, insulators' volumes were typically 2% too large with Pr or Nd and 1 to 2% too small with Dy to Tm, against 0.5% too large with Y, La or Lu.", "The gap in r²SCAN is usually too narrow, but the 4f levels that are left out, above all Pr's and Tb's, can really lie inside a wide gap, and make the real one narrower still."], "structure": {"origin_choice": 2, "cell": {"a": 11.342, "c": 11.294}, "sites": [["Na", "4a", 0, 0.25, 0.125], ["Na", "16f", 0.12, 0.0455, 0.8444], ["Er", "4b", 0, 0.25, 0.625], ["Mo", "16f", 0.0927, 0.0678, 0.364], ["O", "16f", 0.0309, 0.3977, 0.2755], ["O", "16f", 0.061, 0.3621, 0.7875], ["O", "16f", 0.0817, 0.428, 0.5607], ["O", "16f", 0.1802, 0.4654, 0.9791]], "relaxed_in": "r²SCAN", "before_relaxation": {"source": "a calculated one from the Materials Project", "space_group": "I4_1/a", "origin_choice": 2, "cell": {"a": 11.538, "c": 11.538}, "sites": [["Na", "4a", 0, 0.25, 0.125], ["Na", "16f", 0.12, 0.0456, 0.8436], ["Er", "4b", 0, 0.25, 0.625], ["Mo", "16f", 0.0927, 0.0686, 0.3634], ["O", "16f", 0.0307, 0.3977, 0.2746], ["O", "16f", 0.0612, 0.3599, 0.7869], ["O", "16f", 0.0825, 0.4278, 0.5634], ["O", "16f", 0.1766, 0.4661, 0.9785]]}}, "values": {"formation_energy_eV_per_atom": -2.426, "energy_above_hull_meV_per_atom": 0, "band_gap_eV": 4.24, "gap_is_direct": true, "least_direct_gap_eV": 4.24, "density_g_per_cm3": 4.22, "volume_Å3_per_atom": 13.97, "magnetic_order_without_4f_moments": "none", "dimensions_of_bonding": 3, "is_polar": false, "nearest_neighbours_Å": {"Mo–O": 1.74, "Na–O": 2.29, "Er–O": 2.34}, "neighbours": {"Na1": "4 O at 2.41 Å [NaO₄ tetrahedron, angles 90 to 120°]", "Na2": "6 O at 2.29 to 2.48 Å", "Er": "8 O at 2.34 Å [ErO₈ triangular dodecahedron]", "Mo": "4 O at 1.74 to 1.80 Å [MoO₄ tetrahedron, angles 106 to 114°]", "O1": "1 Mo at 1.77 Å and 3 Na (1 at 2.38, 1 at 2.41 and 1 at 2.48 Å)", "O2 and O3": "1 Mo at 1.78 to 1.80 Å, 1 Er at 2.34 Å and 1 Na at 2.33 to 2.39 Å", "O4": "1 Mo at 1.74 Å and 2 Na at 2.29 and 2.42 Å"}, "shortest_distances_of_other_pairs_Å": {"Na–Mo": 3.48, "Na–Na": 3.58, "Na–Er": 3.66, "Er–Mo": 3.75, "Mo–Mo": 3.94}, "lowest_mixture_of_other_formulas": [{"formula": "Na2MoO4", "space_group": "Fd-3m", "share_of_atoms": 0.538, "formation_energy_eV_per_atom": -2.239, "structure_is_from": "the Materials Project"}, {"formula": "NaErMo2O8", "space_group": "I-4", "share_of_atoms": 0.462, "formation_energy_eV_per_atom": -2.635, "structure_is_from": "the Materials Project"}], "energy_above_that_mixture_meV_per_atom": -4}, "notes_on_the_results": {"notes": ["Through its 4 O, Na1 shares corners with 8 Na (Na–O–Na 99 to 116°) and 4 Mo. Through its 6 O, Na2 shares edges with 2 Na and 1 Er, and corners with 2 Na (Na–O–Na 99 to 116°) and 6 Mo. Through its 8 O, Er shares edges with 4 Na, and corners with 8 Mo. Through its 4 O, Mo shares corners with 7 Na and 2 Er.", "The relaxed crystal is itself among the listed phases, one from the Materials Project, and the Materials Project or the COD lists a sample in its space group.", "No moments survive from a start with parallel spins.", "The band gap is direct, at Γ."]}, "run_times": {"relaxation_and_ground_state": ["The learned potential PET-OMat, first guess at the structure, which DFT may not use (52 atoms): 12 s on 4 vCPUs (AMD EPYC).", "Our DFT code, r²SCAN single point, 2 runs (52 atoms): 15 s (16 k-points, spin-polarised) and 18 s (4×4×4 k-mesh) on 16 vCPUs (AMD EPYC).", "Our DFT code, r²SCAN relaxation (52 atoms, 16 k-points, 6 steps): 17 s on 16 vCPUs (AMD EPYC).", "Our DFT code, r²SCAN single point with band energies, 2 runs (52 atoms, 16 k-points): 11 s (bands at 3 k-points) and 20 s (bands at 33 k-points) on 16 vCPUs (AMD EPYC).", "Together these used 22 vCPU-minutes."]}}